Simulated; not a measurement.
{"step": "SiClCH3* → SiCH3* + Cl*", "face": "CoSi(100)", "about": "Part of a network of reactions for the thermal atomic layer deposition of CoSi on itself. The slab was cut from the crystal at rev-vdW-DF2's lattice (a = 4.419 Å), and is 7.5 Å thick, with its lowest 50% of atoms held and Co and Si outermost. In rev-vdW-DF2 it had the lowest surface energy, by only 1 to 3%, of 29 endings of 6 low-index faces that aren't polar, each in its smallest cell, at chemical potentials midway between those of the film's equilibria with its two neighbouring solids. In rev-vdW-DF2's tests of this slab with Cl, CO and an adatom, a finer k-mesh than the energies' moved an energy of adsorption by up to 0.008 eV (0.5%), a wider cell (where the site was the same) by 0.005 eV (0.3%), and more held layers by 0.01 eV (0.7%), where the percentages are of those energies' mean size. The clean slab has no moment in rev-vdW-DF2, but r²SCAN+rVV10 has a magnetic state that is 20 meV an atom lower, which isn't used.", "method": "Plane-wave PAW DFT in our DFT code. rev-vdW-DF2 made the structures and vibrations, from starts that learned potentials proposed, and r²SCAN+rVV10, optB88-vdW and RPBE are single points on those structures. optB88-vdW is close kin to rev-vdW-DF2, so their agreement shows little, and RPBE has no dispersion, so it binds large fragments too weakly. A star marks what is adsorbed. Each fragment is alone in its cell on a clean face, where a film that grows is crowded and rough. Energies are electronic, with no zero-point energy unless they say so. The slab is Co48Si48, with its lowest 48 atoms held, in a cell of 1.17 nm² by 25 Å, with a dipole correction. Its k-mesh is 2×2 shifted for structures and 3×3 for energies, which are extrapolated from a Gaussian smearing of 0.2 eV. Each energy had a search for lower electronic states. rev-vdW-DF2's also tested for a magnet, and the other methods have spin only where it found one. Wavenumbers are with the slab held still, so by the reduced mass the stretch of a bond to one of its atoms is too low, by up to about half where that atom is much the lighter. Reactants and products are each at their lowest found, and apart, from runs that aren't among those timed here. Atoms count as bonded within 1.22 times the sum of their covalent radii plus 0.1 Å, and hollows of different stacking aren't told apart.", "search": "The learned potential PET-MAD began 18 scans and 40 guesses with the bonds half made, and refined the lowest, which it also tried at 24 other places. Another learned potential climbed from 32 copies of the lowest tops. DFT tried 4 of the lowest paths, and a lower one may exist. Moves between sites and conformers are taken to be faster than the step. One calculator jumped between all these structures, which is the likely cause of any warning on its trajectory's energy.", "known_errors": ["Against 15 barriers of small molecules on Ru, Rh, Ir and NiAl, derived from measurements (three are those of functionals that match molecular beams, one of them RPBE), the mean absolute error was 0.41 eV (46% of the mean size) in rev-vdW-DF2, 0.50 (55%) in r²SCAN+rVV10, 0.35 (39%) in optB88-vdW and 0.16 (18%) in RPBE. On average rev-vdW-DF2 put the 7 from the gas 0.56 eV (77%) too low, the 5 splittings on the surface 0.29 eV (31%) too low and the 3 recombinations 0.28 eV (22%) too high. In rev-vdW-DF2, 29 differences between them of over 0.2 eV (0.87 on average) were 58% off, and 86% had the right sign. So rev-vdW-DF2 missed our pass mark (0.2 eV and 25%, with differences under 50% off and 85% right in sign). RPBE met it. Trends between faces are barely tested. No measured case had a halogen, a precursor or a large ligand, or was on Mo or a silicide.", "A random 162 steps were searched again on PET-MAD alone, about three times as hard and from another seed. In rev-vdW-DF2 its top was over 0.1 eV lower (about 14% of a typical barrier) in 24, and that much higher in 11. Only 10 of the lower ones were converged saddles that lead to the products, and those were at most 0.5 eV lower.", "As a test of the program alone, VASP made r²SCAN+rVV10 single points on the same structures for 1099 steps of smaller fragments without spin. Its barriers differed from our DFT code's by a mean 0.004 eV (0.6% of their mean size), and by at most 0.03."], "outcome": "The top is a saddle that was converged on DFT's forces, with a negative curvature along its mode. DFT relaxations from its two sides gave the structures before and after it. Those could stop at 0.05 eV/Å, so either may be a shelf and no true minimum.", "top_above_the_reactants_eV": {"rev-vdW-DF2": 0.15, "r²SCAN+rVV10": 0.19, "optB88-vdW": 0.15, "RPBE": 0.16, "range": "0.04 eV, 25% of their mean size (0.04 eV without RPBE)"}, "reaction_energy_eV": {"rev-vdW-DF2": 0.14, "r²SCAN+rVV10": 0.11, "optB88-vdW": 0.15, "RPBE": 0.05, "range": "0.10 eV, 89% of their mean size (0.04 eV without RPBE)", "signs": "agree"}, "rates": {"about": "By transition-state theory, at kT/h over the highest in free energy of the top and the two sides, with no tunnelling, diffusion or count of equivalent paths. Where two fragments meet, a constant is per site, and is to be multiplied by both coverages. The adsorbate's atoms vibrate harmonically on a rigid slab, with imaginary modes and those under 50 cm⁻¹ raised to that, which understates the entropy of what is loosely bound.", "°C": [200, 300, 400], "forward": {"rev-vdW-DF2_zero_point_change_to_the_top_eV": -0.02, "rev-vdW-DF2_prefactor_over_the_top_at_300_°C_per_s": "4.2e+12", "log10_rate_constant_per_s": {"rev-vdW-DF2": [11.2, 11.4, 11.6], "r²SCAN+rVV10": [10.8, 11.1, 11.4], "optB88-vdW": [11.1, 11.4, 11.6], "RPBE": [11.0, 11.3, 11.6], "range": [0.4, 0.3, 0.2], "range_without_RPBE": [0.4, 0.3, 0.2]}}, "backward": {"rev-vdW-DF2_zero_point_change_to_the_top_eV": 0.0, "rev-vdW-DF2_prefactor_over_the_top_at_300_°C_per_s": "1.6e+12", "log10_rate_constant_per_s": {"rev-vdW-DF2": [12.2, 12.2, 12.2], "r²SCAN+rVV10": [11.4, 11.5, 11.7], "optB88-vdW": [12.2, 12.2, 12.2], "RPBE": [11.1, 11.3, 11.4], "range": [1.1, 0.9, 0.8], "range_without_RPBE": [0.8, 0.7, 0.5]}}}, "in_rev-vdW-DF2": {"apart": {"SiClCH3*": "Si to 2 Co and 3 Si; Cl to 1 Co", "SiCH3*": "Si to 2 Co and 2 Si", "Cl*": "Cl to 1 Co and 1 Si"}, "along_the_path": {"before": {"eV_against_the_top_on_the_structures_mesh": -0.06, "parting_Si5–Cl6_Å": 2.36, "bonded": "Si to 2 Co and 2 Si; Cl to 1 Co"}, "top": {"eV_against_the_top_on_the_structures_mesh": 0.0, "parting_Si5–Cl6_Å": 2.74, "bonded": "Si to 2 Co and 2 Si; Cl to 1 Co and 1 Si"}, "after": {"eV_against_the_top_on_the_structures_mesh": -0.02, "parting_Si5–Cl6_Å": 3.17, "bonded": "Si to 2 Co and 1 Si; Cl to 1 Co and 1 Si"}}, "at_the_top": {"bonds_to_the_slab_Å": {"Si5–Co(s)": [2.22, 2.28], "Si5–Si(s)": [2.49, 2.92], "Cl6–Co(s)": [2.34], "Cl6–Si(s)": [2.54]}, "own_bonds_Å": {"C1–H2": 1.1, "C1–H3": 1.1, "C1–H4": 1.1, "C1–Si5": 1.89}, "bader_charge_e": -0.1, "bader_charges_e": {"C1": -0.71, "H2": 0.03, "H3": 0.04, "H4": 0.04, "Si5": 1.09, "Cl6": -0.58}, "work_function_eV": {"clean": 4.79, "with_it": 4.66}, "d_band_centre_of_the_bonded_atoms_when_clean_eV": -1.15, "largest_move_of_a_slab_atom_Å": 0.15, "wavenumbers_cm-1": "35i 92 103 137 142 168 210 215 279 684 738 750 1214 1388 1392 2941 3027 3032", "structure_Å": "C1 0.00 0.00 3.00; H2 -0.40 -1.01 3.17; H3 -0.33 0.66 3.81; H4 1.10 -0.04 2.99; Si5 -0.65 0.65 1.35; Cl6 0.63 2.97 2.05; Co(s) 0.12 0.42 -0.78; Si(s) -0.99 2.65 -0.76; Si(s) -1.53 -1.24 0.00; Co(s) -2.38 0.99 0.00; Si(s) 1.73 1.95 0.00; Co(s) 0.63 4.09 -0.01"}}, "run_times": ["a search for a fragment's poses with the learned potential PET-MAD (102 atoms): 663 s on 16 vCPUs (AMD EPYC).", "a search for a step's saddles with the learned potential PET-MAD (102 atoms): 1,410 s on 16 vCPUs (AMD EPYC).", "rev-vdW-DF2 search for a saddle and its ends in our DFT code, with the learned potential PET-MAD choosing the steps, 2 runs (102 atoms): 311 to 2,018 s each on 16 vCPUs (AMD EPYC).", "rev-vdW-DF2 relaxation of a slab in our DFT code (96 atoms): 26 s on 16 vCPUs (AMD EPYC).", "rev-vdW-DF2 single point on a slab in our DFT code, with a search for lower electronic states, 3 runs (96 to 102 atoms): 18 to 479 s each on 16 vCPUs (AMD EPYC).", "r²SCAN+rVV10 single point on a slab in our DFT code, with a search for lower electronic states, 2 runs (96 to 102 atoms): 173 to 237 s each on 16 vCPUs (AMD EPYC).", "optB88-vdW single point on a slab in our DFT code, with a search for lower electronic states, 2 runs (96 to 102 atoms): 42 to 65 s each on 16 vCPUs (AMD EPYC).", "RPBE single point on a slab in our DFT code, with a search for lower electronic states, 2 runs (96 to 102 atoms): 36 to 51 s each on 16 vCPUs (AMD EPYC).", "searches for saddles and their ends with a learned potential, and not DFT (102 atoms): 25 s on one shared H100.", "rev-vdW-DF2 force constants of an adsorbate by finite differences in our DFT code (102 atoms): 586 s on 16 vCPUs (AMD EPYC)."]}